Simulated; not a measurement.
{"formula": "Ba2SrGa2", "space_group": "P-3m1", "property": "plasma frequency and Fermi velocity", "method": {"name": "r²SCAN", "program": "The DFT code and BoltzTraP2 26.3.1", "known_error": "In our tests on 28 metals, its plasma frequencies missed the measured ones by 13% in the median and were mostly too high, most of all in the magnets Fe and FeSn, at 1.7 and 2.6 times the measured."}, "notes": ["BoltzTraP2 interpolated the bands from 2206 irreducible k-points. The sums over the Fermi surface are at 300 K, without spin–orbit coupling. The plasma frequency is Drude's, unscreened. All electrons are taken to have one mean free path λ, which isn't calculated. Correlations that make electrons heavier are left out.", "These are the figures of the magnetic order that is given, and can change much with that order."], "caution": "Some of these results are doubtful; see the notes after them.", "structure": {"cell": {"a": 5.529, "c": 7.271}, "sites": [["Ba", "2d", "1/3", "2/3", 0.3302], ["Sr", "1a", 0, 0, 0], ["Ga", "2d", "1/3", "2/3", 0.8613]], "relaxed_in": "r²SCAN", "starting_structure": "a calculated one from the Alexandria database"}, "values": {"plasma_frequency_eV": 0.92, "rms_fermi_velocity_1e5_m_per_s": 2.75, "resistivity_times_mean_free_path_1e-16_ohm_m2": 188, "lowest_plasma_frequency_eV": 0.81, "highest_plasma_frequency_eV": 0.98, "resistivity_times_mean_free_path_along_best_axis_1e-16_ohm_m2": 167, "resistivity_times_mean_free_path_along_worst_axis_1e-16_ohm_m2": 249}, "ground_state": {"method": "r²SCAN", "program": "dft", "energy_above_hull_meV_per_atom": 89, "magnetic_order": "antiferromagnetic", "kind_of_order_is_decided_in_this_method": false}, "notes_on_the_results": {"notes": ["The plasma frequency is 0.98 eV in the ab plane and 0.81 along c, with a root mean square of 0.92. On their own k-mesh, these sums have 0.17 states per eV and atom at the Fermi level.", "The resistivity times λ is 167 × 10⁻¹⁶ Ω m² in the ab plane and 249 along c, with a harmonic mean of 188.", "In this method it has few carriers, whose number rests on a slight overlap of the bands, so these figures are only rough.", "The remaining notes are on the crystal's structure and ground state.", "The magnetic order is undecided, since the lowest states are too close to rank with confidence. Only some starts reach its moments, and DFT often gives such a metal moments that the real one lacks, so this one's may not be real."]}, "run_times": {"this_property": ["r²SCAN single point with band energies, 10 runs (5 atoms, 486 k-points, spin-polarised): from 26 s (bands at 60 k-points) to 3.1 min (bands at 1,103 k-points) on 16 vCPUs (Intel Xeon), summing to 9.6 min.", "BoltzTraP2, band interpolation and Boltzmann transport, 5 runs (5 atoms, 8 bands): from 2 s (60 irreducible k-points) to 30 s (2,206 irreducible k-points) on 4 vCPUs (AMD EPYC), summing to 44 s.", "Together these used 2.6 vCPU-hours."]}}